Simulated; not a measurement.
{"formula": "V6O13", "space_group": "Cm", "property": "magnetic ground state among collinear orders", "method": {"name": "r²SCAN+U (U = 1 eV on V)", "program": "dft", "known_error": "On oxides and halides with a U in our tests, it told rightly whether a magnet has a net moment or is an antiferromagnet in 158 of 184, missed measured ordered moments by 0.3 μB on average, and gave an order to 10 of 11 that really have none."}, "notes": ["The moments are spins alone, and a site's is that within a sphere whose radius is about 0.4 of its atom's shortest bond.", "A label such as V5 counts that element's sites, in the structure's order.", "The polarisation is averaged over about 0.1 eV.", "A U can give moments to a compound with one d electron that really has none, as it does the metal SrVO₃, and VO₂, whose ions really pair."], "caution": "Some of these results are doubtful; see the notes after them.", "structure": {"cell": {"a": 11.941, "b": 3.664, "c": 10.135, "beta": 100.85}, "sites": [["V", "2a", 0, 0, 0], ["V", "2a", 0.0543, 0, 0.3633], ["V", "2a", 0.1259, 0, 0.7256], ["V", "2a", 0.7005, 0, 0.9971], ["V", "2a", 0.7586, 0, 0.3594], ["V", "2a", 0.8266, 0, 0.7231], ["O", "2a", 0.027, 0, 0.1654], ["O", "2a", 0.0899, 0, 0.5598], ["O", "2a", 0.161, 0, 0.9519], ["O", "2a", 0.2323, 0, 0.361], ["O", "2a", 0.2936, 0, 0.7469], ["O", "2a", 0.5325, 0, 0.9764], ["O", "2a", 0.5917, 0, 0.3624], ["O", "2a", 0.6654, 0, 0.7705], ["O", "2a", 0.7346, 0, 0.1625], ["O", "2a", 0.7992, 0, 0.5585], ["O", "2a", 0.853, 0, 0.9552], ["O", "2a", 0.9137, 0, 0.3613], ["O", "2a", 0.9739, 0, 0.7686]], "relaxed_in": "r²SCAN+U (U = 1 eV on V)", "starting_structure": "a measured one from the Crystallography Open Database"}, "values": {"magnetic_order": "ferromagnetic", "kind_of_order_is_decided_in_this_method": false, "net_moment_μB_per_formula_unit": 4.0, "magnetisation_T": 0.21, "site_moments_μB": {"V5": 0.94, "V2": 0.63, "V6": 0.24, "V3": 0.69, "V4": 0.69, "V1": 0.24, "O4": -0.12, "O7": -0.09, "O12": -0.15, "O10": -0.06, "O2": -0.09, "O13": -0.07, "O11": -0.08, "O9": -0.1, "O1": -0.05}, "spin_polarisation_at_fermi_level_percent": 100, "whole_band_gap_of_the_insulating_spin_eV": 2.75, "list_of_orders": [{"order": "parallel spins", "energy_meV_per_magnetic_atom": 0}, {"order": "spins opposed in none of the V2–V5 pairs at 3.06 Å, all of the V3–V4 pairs at 3.29 Å, none of the V2–V5 pairs at 3.52 Å, none of the V4–V5 pairs at 3.61 Å and none of the V2–V3 pairs at 3.61 Å", "energy_meV_per_magnetic_atom": 0.7}, {"order": "spins opposed in none of the V2–V5 pairs at 3.06 Å, none of the V3–V4 pairs at 3.29 Å, none of the V2–V5 pairs at 3.52 Å, none of the V4–V5 pairs at 3.61 Å and all of the V2–V3 pairs at 3.61 Å", "energy_meV_per_magnetic_atom": 7.8}, {"order": "spins opposed in half of the V2–V5 pairs at 3.06 Å, half of the V3–V4 pairs at 3.29 Å, all of the V2–V5 pairs at 3.52 Å, all of the V4–V5 pairs at 3.61 Å and all of the V2–V3 pairs at 3.61 Å", "energy_meV_per_magnetic_atom": 86}]}, "ground_state": {"method": "r²SCAN+U", "program": "dft", "energy_above_hull_meV_per_atom": 0}, "notes_on_the_results": {"notes": ["By their coarse meshes of k-points, the list's energies can be several meV off.", "The crystal's relaxation began in space group Pc with 38 atoms in the primitive cell, and ended within 0.03 Å of the higher symmetry of space group Cm.", "The magnetic order is undecided, since the lowest states are too close to rank with confidence. The values are for one of them. The pairs that O bridges at over 140° are V–O–V at 3.52 to 3.66 Å (144 to 180°).", "This is the lowest state found from 55 collinear starts. The list's distances and energies, per magnetic atom, are from rougher runs with fewer k-points, on the structure relaxed from parallel spins. The list leaves out further states, from +8.0 up. The atoms that count as magnetic here are 2/3 of the V.", "The electrons with a U may settle in several states, and this is the lowest that a search found in this cell.", "It is a half-metal, with its gap in the minority spin.", "The crystal comes out as a metal with its U, which suits insulators: a U favours moments, and an order of charges or orbitals that would open a gap can be missed."]}}